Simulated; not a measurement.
{"formula": "BaSrCu2Sb2", "space_group": "P-3m1", "property": "Bader charges", "method": {"name": "r²SCAN+rVV10, with Bader's analysis of the density", "program": "our DFT code", "known_error": "In our tests on over 100 crystals, our DFT code's and VASP's mean charges of an element differed by 0.01 e in the median, and by about 0.3 e at most, in perchlorates, where our DFT code's match a calculation with all the electrons."}, "notes": ["A Bader charge is not an oxidation state: in a salt it's usually smaller, and in an alloy it also counts how the atoms share the space.", "Our own script averages the atoms' charges, and gives any maximum of the density on a bond between two like atoms of a non-metal or metalloid to those atoms.", "Electrons between the atoms, as in an electride, count as an atom's unless the density has a maximum there.", "The values leave out spin–orbit coupling."], "caution": "The crystal's structure or ground state is in some doubt; see the notes after the results.", "values": {"mean_charges_e": {"Ba": 1.29, "Sr": 1.42, "Cu": -0.24, "Sb": -1.11}, "mean_basin_volumes_Å3": {"Ba": 27.8, "Sr": 19.6, "Cu": 20.3, "Sb": 37.4}}, "structure": {"cell": {"a": 4.533, "c": 9.151}, "sites": [["Ba", "1a", 0, 0, 0], ["Sr", "1b", 0, 0, 0.5], ["Cu", "2d", "1/3", "2/3", 0.265], ["Sb", "2d", "1/3", "2/3", 0.7391]], "relaxed_in": "r²SCAN+rVV10", "starting_structure": "a calculated one from the Open Quantum Materials Database"}, "ground_state": {"method": "r²SCAN+rVV10", "program": "our DFT code", "energy_above_hull_meV_per_atom": 0, "magnetic_order": "none"}, "notes_on_the_results": {"notes": ["The remaining notes are on the crystal's structure and ground state.", "The ground state's bands, in r²SCAN+rVV10, touch or overlap only slightly, and that functional can close a real gap."]}, "run_times": {"this_property": ["Our DFT code, r²SCAN+rVV10 single point with Bader charges (6 atoms, 576 k-points): 22 s on 4 vCPUs (AMD EPYC)."]}}